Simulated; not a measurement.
{"formula": "CuMn3O8", "space_group": "R-3m", "property": "phonon spectrum", "method": {"name": "harmonic phonons by finite displacements in r²SCAN+U+rVV10", "program": "Our DFT code for the forces and phonopy 4.13 for the dynamical matrices, with our own scripts for the force constants, their interpolation and the sums", "known_error": "In our tests of r²SCAN, 11 of 136 crystals with a measured structure had an imaginary mode, and in 7 crystals whose lowest mode was at 20i to 73i cm⁻¹, VASP's lay within 9 cm⁻¹ of it. Those tests had phonopy's usual interpolation, and not this one, which hasn't been tested against measurement. It's least sure for the softest sound waves, which it can make too stiff or too soft, above all in layers, chains or molecules."}, "notes": ["The force constants are from frozen waves at 4 distinct wavevectors, on a superlattice that is at least 10 Å across.", "The electrons are smeared by 0.15 eV, which weakens any anomaly that comes from the Fermi surface.", "The zone's boundary is listed only where a wave doubles the cell.", "The forces are those of its calculated ferrimagnetic order at 0 K.", "r²SCAN can invent an imaginary mode in a magnetic metal: in our test it gave a stable ferromagnet (hcp Co) a large one, in two programs.", "The k-points can move a metal's low modes far: in our tests a denser mesh raised one by half in one metal, and made a large imaginary one real in another.", "A negative frequency is an imaginary one.", "Wavevectors q are in the reciprocal axes of the conventional cell.", "The remaining notes are on the crystal's structure and ground state.", "r²SCAN binds monovalent Cu in oxides too weakly against divalent Cu and the metal, by about 0.1 eV for each Cu atom in our test against measurement. So it makes Cu₂O unstable against CuO and Cu, though the real one is stable.", "r²SCAN+U+rVV10 can choose the wrong magnetic order, or give one to a crystal that really has none."], "caution": "Some of these results are doubtful; see the notes after them.", "values": {"has_imaginary_modes": true, "most_imaginary_frequency_cm-1": -220, "most_imaginary_at": "q = (0, 1/2, 1)", "highest_frequency_cm-1": 645, "optical_frequencies_at_gamma_cm-1": [97, 97, 186, 195, 195, 256, 271, 271, 388, 388, 443, 451, 451, 451, 460, 460, 484, 485, 502, 502, 503, 503, 512, 512, 532, 546, 587, 599, 599, 608, 616, 616, 629], "frequencies_at_zone_boundary_cm-1": {"q = (0, 1/2, 1)": [-220, 97, 106, 178, 186, 187, 224, 232, 259, 283, 309, 318, 338, 356, 433, 450, 456, 457, 483, 484, 491, 507, 510, 512, 519, 543, 547, 549, 561, 572, 573, 580, 593, 610, 616, 624], "q = (1/2, 0, 1/2)": [-132, 89, 101, 174, 174, 177, 237, 249, 261, 299, 310, 320, 330, 352, 427, 446, 452, 468, 478, 480, 494, 502, 504, 507, 522, 528, 544, 562, 563, 565, 573, 597, 600, 612, 627, 631], "q = (0, 0, 3/2)": [40, 40, 80, 175, 175, 203, 206, 206, 255, 270, 270, 390, 390, 445, 461, 461, 464, 464, 464, 476, 489, 496, 496, 500, 500, 510, 516, 516, 542, 592, 592, 595, 598, 609, 609, 633]}, "dispersion_cm-1": {"(ζ, 0, 0)": {"ζ = 0": [0, 0, 0, 97, 97, 186, 195, 195, 256, 271, 271, 388, 388, 443, 451, 451, 451, 460, 460, 484, 485, 502, 502, 503, 503, 512, 512, 532, 546, 587, 599, 599, 608, 616, 616, 629], "ζ = 3/4*": [-55, 58, 104, 150, 162, 187, 201, 235, 258, 282, 298, 369, 376, 379, 424, 453, 453, 464, 476, 487, 492, 497, 509, 514, 515, 523, 526, 534, 545, 582, 582, 589, 601, 608, 612, 638], "ζ = 3/2": [-220, 97, 106, 178, 186, 187, 224, 232, 259, 283, 309, 318, 338, 356, 433, 450, 456, 457, 483, 484, 491, 507, 510, 512, 519, 543, 547, 549, 561, 572, 573, 580, 593, 610, 616, 624]}, "(ζ, ζ, 0)": {"ζ = 0": [0, 0, 0, 97, 97, 186, 195, 195, 256, 271, 271, 388, 388, 443, 451, 451, 451, 460, 460, 484, 485, 502, 502, 503, 503, 512, 512, 532, 546, 587, 599, 599, 608, 616, 616, 629], "ζ = 1/3*": [78, 107, 109, 141, 146, 207, 222, 249, 263, 286, 304, 307, 317, 392, 393, 446, 458, 462, 463, 480, 484, 504, 514, 515, 521, 542, 556, 558, 563, 566, 571, 592, 594, 615, 615, 620], "ζ = 1/2": [-220, 97, 106, 178, 186, 187, 224, 232, 259, 283, 309, 318, 338, 356, 433, 450, 456, 457, 483, 484, 491, 507, 510, 512, 519, 543, 547, 549, 561, 572, 573, 580, 593, 610, 616, 624]}, "(0, 0, ζ)": {"ζ = 0": [0, 0, 0, 97, 97, 186, 195, 195, 256, 271, 271, 388, 388, 443, 451, 451, 451, 460, 460, 484, 485, 502, 502, 503, 503, 512, 512, 532, 546, 587, 599, 599, 608, 616, 616, 629], "ζ = 1/4*": [-7, -7, 21, 105, 105, 188, 196, 196, 256, 271, 271, 388, 388, 444, 452, 452, 452, 461, 461, 484, 486, 500, 500, 503, 503, 512, 512, 530, 546, 588, 598, 598, 608, 616, 616, 629], "ζ = 3/4*": [22, 22, 56, 142, 142, 197, 200, 200, 255, 271, 271, 389, 389, 445, 455, 457, 457, 463, 463, 481, 488, 496, 496, 502, 502, 514, 514, 519, 546, 592, 594, 594, 603, 615, 615, 629], "ζ = 3/2": [40, 40, 80, 175, 175, 203, 206, 206, 255, 270, 270, 390, 390, 445, 461, 461, 464, 464, 464, 476, 489, 496, 496, 500, 500, 510, 516, 516, 542, 592, 592, 595, 598, 609, 609, 633]}}, "density_of_states": {"bin_width_cm-1": 40, "percent_of_modes": [1, 2, 3, 4, 5, 4, 5, 5, 4, 3, 3, 12, 17, 9, 11, 9, 0], "percent_imaginary": 2.4}, "mean_frequency_cm-1": null, "zero_point_energy_meV_per_atom": null, "vibrational_entropy_J_per_K_mol_atoms": null, "isochoric_heat_capacity_J_per_K_mol_atoms": null}, "structure": {"cell": {"a": 5.726, "c": 13.124}, "sites": [["Cu", "3a", 0, 0, 0], ["Mn", "9e", 0.5, 0, 0], ["O", "6c", 0, 0, 0.261], ["O", "18h", 0.1648, 0.8352, 0.5944]], "relaxed_in": "r²SCAN+U+rVV10 (U = 1.7 eV on Mn)", "starting_structure": "a calculated one from the Alexandria database"}, "ground_state": {"method": "r²SCAN+U+rVV10", "program": "our DFT code", "energy_above_hull_meV_per_atom": 149, "magnetic_order": "ferrimagnetic", "kind_of_order_is_decided_in_this_method": false}, "notes_on_the_results": {"notes": ["For the interpolation, each force constant is shared among its pair's periodic images, with weights that fall as the seventh power of their distance, and the shares are then adjusted to meet Born and Huang's conditions of rotational invariance and zero stress. That leaves the modes at the superlattice's own wavevectors as they were calculated.", "The imaginary modes weren't calculated again with more k-points, although too few can make one where the bands are steep.", "There are imaginary modes at 2 of the 4 wavevectors that were calculated. The lowest calculated mode is 220i cm⁻¹ at q = (0, 1/2, 1). It has 83% of its kinetic energy on O and 17% on Mn, and moves the atoms mostly perpendicular to c. O moves furthest. So the crystal, as calculated, would distort at 0 K, unless zero-point motion prevents it. Heat can make such a structure stable, which harmonic phonons can't show.", "The sums over the modes don't count as values, since they need every mode to be real. With every imaginary mode, which is 2.4% of all, taken as a real one of the same size, the sums over the zone give a mean frequency of 410 cm⁻¹, a zero-point energy of 76.3 meV per atom, and at 298 K an entropy of 15.5 and a heat capacity of 17.8 J/(K·mol of atoms).", "It's calculated as a metal, without LO–TO splitting, so if the real crystal has a gap, the top of each band of modes may be too low.", "The dispersion's lines are in the reciprocal axes of the conventional cell, and run from Γ up to the wave that doubles the primitive cell. A point with * is interpolated, which is least sure for the lowest branches, and can make a real mode imaginary, or an imaginary one real.", "The remaining notes are on the crystal's structure and ground state.", "The magnetic order is undecided, since the lowest states are too close to rank with confidence.", "The crystal comes out as a metal with its U, which suits insulators: a U favours moments, and an order of charges or orbitals that would open a gap can be missed."]}, "run_times": {"this_property": ["Our DFT code, r²SCAN+U+rVV10 single point, 41 runs (spin-polarised): from 14 s (12 atoms, 8×8×8 k-mesh) to 1.9 min (24 atoms, 256 k-points) on 16 vCPUs (AMD EPYC), summing to 54 min.", "phonopy, phonon spectrum and thermal properties from given force constants (12 atoms): 1 s on 4 vCPUs (Intel Xeon).", "phonopy, phonon spectrum and thermal properties from given force constants (12 atoms): 2 s on 1 vCPU (Intel Xeon).", "phonopy, phonon density of states from given force constants (12 atoms): 1 s on 1 vCPU (Intel Xeon).", "phonopy, phonon dispersion from given force constants (12 atoms): 1 s on 1 vCPU (Intel Xeon).", "Together these used 14 vCPU-hours."]}}